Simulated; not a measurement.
{"formula": "Ag2CdSiSe4", "space_group": "I-42m", "property": "point defect", "of": {"defect": "F on Se's site"}, "method": {"name": "r²SCAN+rVV10 supercell at one k-point, searched from several starting structures in PBEsol, corrected for its size, and set against HSE06's band edges", "program": "VASP 6.6.1, with our DFT code for the band edges and the permittivity, and pydefect 0.10.1 for the correction", "known_error": "Twenty donors' levels were 0.15 eV from measured ones on average, but the seven deeper than 0.1 eV were 0.4 off and the worst 1.4; formation energies were 0.5 eV off for Schottky and Frenkel pairs, nearly all in halides, and a like calculation of neutral oxygen vacancies was 0.8 eV off."}, "notes": ["Charges from +1 to −3 were calculated, in a supercell of 48 atoms whose images lie 11.0 Å apart. There, at one mean-value k-point, away from Γ, VASP relaxed 21 defect structures with PBEsol, and then, with r²SCAN+rVV10, the best at each charge that the defect held. A relaxation stops, often at its first step in the second functional, once it is predicted to gain under 4 meV more in the first or 8 meV in the second, and that gain is counted. One that runs out of steps may have up to 50 meV left. The size correction (after Kumagai and Oba) uses a static permittivity of 9.1 to 10.7 by axis.", "F₂ is taken as no richer than at 1000 K and 1 bar, and all else is at 0 K.", "Only the nearest neighbours are listed, so longer bonds may be left out.", "The remaining notes are on the crystal's structure and ground state.", "Another structure of this formula, one from our own calculations in space group I-4, lies 12 meV per atom below the crystal.", "r²SCAN+rVV10 puts Cu's and Ag's filled d levels too high, so such a compound's gap is typically 0.6 to 1.1 eV too narrow, and can close."], "caution": "Some of these results are doubtful; see the notes after them.", "structure": {"cell": {"a": 5.805, "c": 12.01}, "sites": [["Ag", "4d", 0, 0.5, 0.25], ["Cd", "2a", 0, 0, 0], ["Si", "2b", 0, 0, 0.5], ["Se", "8i", 0.2217, 0.2217, 0.3846]], "relaxed_in": "r²SCAN+rVV10", "starting_structure": "a calculated one, made by putting other elements into a structure from the Materials Project or the Crystallography Open Database and relaxing it with the learned potential PET-OMat"}, "values": {"host_band_gap_eV": 1.4, "stable_charges": [1, 0], "transition_levels": [{"charges": "+1/0", "above_valence_band_eV": 1.38, "below_conduction_band_eV": 0.02, "kind": "shallow donor"}], "formation_energy_with_fermi_level_at_valence_band_top_eV": {"+1": 0.63, "0": 2.01, "-1": 3.5}, "formation_energy_with_fermi_level_in_mid_gap_eV": 1.33, "growth_for_these_energies": {"favours_the_defect": "most", "chemical_potentials_from_elements_at_0_K_eV": {"F": -4.12, "Se": -0.48}, "in_equilibrium_with": ["the phases into which the crystal would decompose, in its place", "elemental Ag", "solid SiSe₂ (structure by analogy)", "solid Ag₈SiSe₆ from Alexandria", "solid SiF₄ from the Materials Project"]}}, "ground_state": {"method": "r²SCAN+rVV10", "program": "our DFT code", "energy_above_hull_meV_per_atom": 30, "magnetic_order": "none"}, "notes_on_the_results": {"notes": ["Aligned by the mean electrostatic potential, HSE06's valence-band top lies 0.38 eV below r²SCAN+rVV10's, and its conduction-band bottom 0.26 eV above r²SCAN+rVV10's, whose gap is 0.76 eV with the supercell's settings. Unless it is said below, a deep level stays put while those edges move, so its depth changes by that edge's shift.", "The level (+1/0) is shallow: no deeper state of its electron was found by a search that began in PBEsol, and a hydrogen-like model with a calculated band mass of 0.14 free-electron masses binds it by roughly 0.018 eV. No negative state was found to be stable in the gap (though the crossing (+1/−1) lies only 0.04 eV inside the conduction band).", "At a charge of +1, it has 1 Si at 1.61 Å, where Se had 1 Si at 2.29 Å, 2 Ag at 2.62 Å and 1 Cd at 2.67 Å (of which 2 Ag are now 3.72 to 3.81 Å away and 1 Cd is now 3.55 Å away), and lies 0.8 Å off the site.", "At a charge of −1 it or the atoms near it can rearrange, but the best such structure that was found misses being stable by 0.09 eV where it comes nearest: it has 1 Cd at 2.15 Å and 2 Ag at 2.32 to 2.44 Å, where Se had 1 Si at 2.29 Å, 2 Ag at 2.62 Å and 1 Cd at 2.67 Å (of which 1 Si is now 3.63 Å away), and lies 1.5 Å off the site, and one Ag atom has moved 1.6 Å towards the defect's site.", "These energies put the crystal 30 meV per atom above its competing phases of other formulas, which is within the functional's error, so it is taken as level with them, which narrows the chemical potentials' range or fixes them.", "With the Fermi level at the valence-band top, the formation energy is 5.25 eV at a charge of −2 and 7.20 eV at −3. By these runs those charges are never stable, and in a larger cell the defect may not keep them."]}, "run_times": {"this_property": ["Our DFT code, r²SCAN single point, 2 runs (8 atoms): 8 s (200 k-points) and 9 s (75 k-points) on 4 vCPUs.", "Our DFT code, r²SCAN single point with band energies, 3 runs (8 atoms): from 7 s (5×5×5 k-mesh, bands at 4 k-points) to 16 s (147 k-points, bands at 71 k-points) on 4 vCPUs, summing to 34 s.", "Our DFT code, HSE06 single point with band energies (8 atoms, 75 k-points, bands at 2 k-points): 79 s on 16 vCPUs (Intel Xeon).", "Our DFT code, r²SCAN DFPT Γ-point phonons, permittivity and Born charges with their ground state (8 atoms, 147 k-points, 8×8×8 k-mesh for the density and further k-points of its own for the field's response): 8.8 min on 4 vCPUs (Intel Xeon Platinum 8259CL).", "pydefect, finite-size charge corrections, 22 runs: 2 to 5 s each on 4 vCPUs (Intel Xeon), summing to 60 s.", "Its runs, timed or not, include those on the perfect crystal, and any on an element, but not those behind its hull of competing phases."]}}